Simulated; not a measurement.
{"formula": "La5RuIr2", "space_group": "Cm", "property": "Bader charges", "method": {"name": "r²SCAN, with Bader's analysis of the density", "program": "our DFT code", "known_error": "In our tests on over 100 crystals, our DFT code's and VASP's mean charges of an element differed by 0.01 e in the median, and by about 0.3 e at most, in perchlorates, where our DFT code's match a calculation with all the electrons."}, "notes": ["Sites are numbered by element in the order of the structure's list, and are given only where an element's atoms differ by 0.05 e or more.", "A Bader charge is not an oxidation state: in a salt it's usually smaller, and in an alloy it also counts how the atoms share the space.", "Our own script averages the atoms' charges, and gives any maximum of the density on a bond between two like atoms of a non-metal or metalloid to those atoms.", "Electrons between the atoms, as in an electride, count as an atom's unless the density has a maximum there.", "The values leave out spin–orbit coupling."], "structure": {"cell": {"a": 13.074, "b": 5.782, "c": 9.11, "beta": 132.92}, "sites": [["La", "2a", 0, 0, 0], ["La", "2a", 0.1635, 0, 0.536], ["La", "2a", 0.3557, 0, 0.1443], ["La", "2a", 0.5764, 0, 0.7647], ["La", "2a", 0.7966, 0, 0.3882], ["Ru", "2a", 0.267, 0, 0.3904], ["Ir", "2a", 0.0793, 0, 0.7627], ["Ir", "2a", 0.868, 0, 0.1443]], "relaxed_in": "r²SCAN", "starting_structure": "a calculated one from the Alexandria database"}, "values": {"mean_charges_e": {"La": 1.08, "Ru": -1.68, "Ir": -1.87}, "charges_of_unlike_sites_e": {"La1": 1.0, "La2": 0.98, "La3": 1.19, "La4": 1.1, "La5": 1.15}, "mean_basin_volumes_Å3": {"La": 30.5, "Ru": 32.1, "Ir": 33.6}}, "ground_state": {"method": "r²SCAN", "program": "our DFT code", "energy_above_hull_meV_per_atom": 33, "magnetic_order": "none"}, "run_times": {"this_property": ["Our DFT code, r²SCAN single point with Bader charges (8 atoms, 360 k-points): 23 s on 16 vCPUs (AMD EPYC)."]}}